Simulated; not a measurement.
{"formula": "Ti2NiRu", "space_group": "P4/mmm", "property": "electric field gradients and quadrupole couplings", "method": {"name": "r²SCAN", "program": "our DFT code", "known_error": "In our tests on 74 crystals, none a known magnet or with a U, 83 quadrupole couplings lay typically 10% from the measured ones, but small ones can be far off, and in four salts with nearly degenerate d orbitals Fe's Mössbauer splittings were mostly 1.6 to 3 times too large."}, "notes": ["The gradients are for atoms at rest. Vzz is the tensor's principal value of largest size. A coupling is the size of eQVzz/h, for the isotope's tabulated quadrupole moment Q (Stone, IAEA, INDC(NDS)-0833, 2021).", "The gradient at Ni is less sure than the known error says. In our repeats of gradients over 0.3 × 10²¹ V/m² that passed our other checks, our DFT code's and VASP's sizes differed by over a quarter at 17 of 48 sites of Ni and 12 of 44 of Ir, against 4% of all others."], "caution": "Some of these results are doubtful; see the notes after them.", "structure": {"cell": {"a": 4.268, "c": 3.07}, "sites": [["Ti", "2e", 0, 0.5, 0.5], ["Ni", "1a", 0, 0, 0], ["Ru", "1c", 0.5, 0.5, 0]], "relaxed_in": "r²SCAN", "starting_structure": "a calculated one from the Alexandria database"}, "values": {"sites": {"Ti": {"Vzz_1e21_V_per_m2": 1.68, "asymmetry": 0.82, "Vzz_axis": "at right angles to c", "isotope": "49Ti", "quadrupole_coupling_size_MHz": 10.0, "highest_NQR_line_MHz": 1.99}, "Ni": {"Vzz_1e21_V_per_m2": -1.26, "asymmetry": 0.07, "isotope": "61Ni", "quadrupole_coupling_size_MHz": 4.93, "highest_NQR_line_MHz": 2.47}, "Ru": {"Vzz_1e21_V_per_m2": -1.95, "asymmetry": 0.15, "isotope": "101Ru", "quadrupole_coupling_size_MHz": 21.6, "highest_NQR_line_MHz": 6.46}}}, "ground_state": {"method": "r²SCAN", "program": "our DFT code", "energy_above_hull_meV_per_atom": 54, "magnetic_order": "antiferromagnetic"}, "notes_on_the_results": {"notes": ["At Ni and Ru, a coarser mesh of k-points may change the gradient by up to a quarter, or by 0.04 × 10²¹ V/m² where it is small.", "The gradients are those of the magnetic state, whose order, uneven filling of the orbitals or slight distortion can give a site a gradient or an asymmetry that the structure's symmetry forbids. Where it makes a site's atoms differ, the largest is given. Vzz runs from +1.56 to +1.68 at Ti. An NQR line leaves out the hyperfine field of that order, which would split it.", "Where the asymmetry is near 1, Vzz's sign and axis say little.", "The remaining notes are on the crystal's structure and ground state.", "Only some starts reach its moments, and DFT often gives such a metal moments that the real one lacks, so this one's may not be real."]}, "run_times": {"this_property": ["Our DFT code, r²SCAN single point with electric field gradients, 2 runs (8 atoms, spin-polarised): 66 s (1,728 k-points) and 2.4 min (3,840 k-points) on 16 vCPUs (Intel Xeon)."]}}